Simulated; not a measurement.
{"formula": "Tl2OsBr4Cl2", "space_group": "C2/m", "property": "refractive index and optical absorption", "method": {"name": "r²SCAN+rVV10 by independent particles, moved to HSE06's gap, without excitons, local fields, phonons or spin–orbit coupling", "program": "dft", "known_error": "We have no test on magnets, and in our tests on 54 other crystals with direct gaps over 1.2 eV, it missed the refractive index measured below the gap by 3% on average."}, "notes": ["Spin–orbit coupling, which is left out, may change the gap and this spectrum.", "The onsets share the error of HSE06's gap. In our one test on a magnet of a 4d or 5d metal HSE06's gap was about 2 eV wider than the measured one, and in 44 magnetic insulators of 3d metals it missed by 0.7 eV on average.", "The remaining notes are on the crystal's structure and ground state.", "Without a U, the gap in r²SCAN+rVV10 of a compound with moments on an open d shell can be several times too narrow.", "The magnetic orders were compared without spin–orbit coupling, which is strong on Os, and can change which is lowest.", "r²SCAN+rVV10 can choose the wrong magnetic order, or give one to a crystal that really has none."], "caution": "Some of these results are doubtful; see the notes after them.", "structure": {"cell": {"a": 11.744, "b": 7.341, "c": 7.486, "beta": 128.86}, "sites": [["Tl", "4i", 0.249, 0, 0.7264], ["Os", "2a", 0, 0, 0], ["Br", "8j", 0.0225, 0.2401, 0.7864], ["Cl", "4i", 0.2495, 0, 0.2821]], "relaxed_in": "r²SCAN+rVV10", "starting_structure": "a calculated one from the Alexandria database"}, "values": {"refractive_index_at_long_wavelengths": 2.34, "electronic_permittivity": 5.49, "refractive_index_at_589_nm": 2.54, "refractive_index_at_589_nm_by_polarisation": {"along b": 2.51, "at 4° from c": 2.52, "nearly perpendicular to the bc plane": 2.58}, "birefringence_at_long_wavelengths": 0.078, "birefringence_at_589_nm": 0.066, "abbe_number": null, "onset_of_direct_absorption_at_1_per_μm_eV": 1.41, "onset_above_band_gap_eV": 0.07, "onset_of_direct_absorption_at_10_per_μm_eV": 2.34, "direct_absorption_at_589_nm_per_μm": 0.84, "efficiency_of_an_ideal_solar_cell_0.5_μm_thick_by_direct_absorption_percent": 22.2}, "ground_state": {"method": "r²SCAN+rVV10", "program": "dft", "energy_above_hull_meV_per_atom": 0, "magnetic_order": "antiferromagnetic"}, "notes_on_the_results": {"notes": ["Every transition is moved up by 0.87 eV, which makes the least direct gap 1.41 eV, as in HSE06. The band gap in HSE06 is 1.34 eV, and without phonons nothing is absorbed between the two.", "The transition across r²SCAN+rVV10's least direct gap is forbidden or nearly so: its Kane energy 2|p|²/m is under 0.01 eV. No transition at that point up to 3.0 eV higher has a mean Kane energy of 1 eV.", "The polarisations' onsets lie close together: their spread, from where one reaches 1 per μm to where all do, is 0.04 eV.", "Up to 8 eV, the mean ε₂, smoothed by 0.1 eV, has peaks of 0.93 at 1.5 eV, 3.0 at 2.4 eV, 3.3 at 3.3 eV and 7.4 at 6.2 eV.", "Light of 589 nm lies above the direct gap, so the index there is the real part of a complex one, which we haven't tested and which can change fast with the wavelength. The mean index doesn't rise from 656 nm to 486, where it is 2.57 and 2.07, so it has no Abbe number.", "Sunlight (AM1.5G) offers 35.0 mA/cm² above the band gap of 1.34 eV, of which a film 500 nm thick on a mirror, with no reflection at its front, absorbs 23.3 by direct transitions. With only the radiative loss of a perfect absorber with that gap, a film's efficiency would be 22.2%. That is as uncertain as the absorption near the edge.", "The shift exceeds the gap that it corrects, so the strength of the absorption near the edge is uncertain. Where that absorption is strong, the index is uncertain too, even at long wavelengths. In a magnet one shift for all transitions is crude, and those within an ion's own shell, which colour many such crystals, are missing. With Tl, spin–orbit coupling could lower the edge by anything from almost nothing to about 1.2 eV, and no value from this spectrum is corrected for that. If p, d or f levels of Tl and Os form a band edge, spin–orbit coupling mixes them, which can brighten a weak or forbidden transition, though not one that parity forbids."]}, "run_times": {"this_property": ["HSE06 single point with band energies (18 atoms, 3×3×3 k-mesh, bands at 8 k-points, spin-polarised): 45 s on 32 vCPUs (Intel Xeon).", "r²SCAN+rVV10 single point with independent-particle optics (18 atoms, 192 k-points, 48-point k-mesh for the optics, 184 bands, k·p interpolation between the k-points, spin-polarised): 66 s on 16 vCPUs (AMD EPYC).", "r²SCAN+rVV10 single point with independent-particle optics (18 atoms, 192 k-points, 1 k-point for the optics, 38 empty bands, spin-polarised): 4.0 min on 16 vCPUs (Intel Xeon).", "Together these used 1.8 vCPU-hours."]}}